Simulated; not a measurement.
{"material": "amorphous Zr₀.₉Ti₀.₁O₂ on Si", "family": "amorphous insulators on silicon, germanium and other cubic channels", "design": {"channel": "Si", "host": "Zr", "guest": "Ti", "share": 0.1, "nitrogen": 0}, "what": "one periodic stack of amorphous Zr₀.₉Ti₀.₁O₂ and Si(001), with two interfaces", "formula": "Ti4Zr33O90Si88", "method": "A stack is periodic, with two abrupt interfaces on Si(001), and has no native oxide, interlayer, hydrogen or fixed charge. The insulator has just enough extra anions to take the electrons of the faces' cut bonds. The insulator was melted and quenched between the faces by the learned potential PET-MAD, with every mass set to 25 u, under restraints that keep the channel whole, its back bonds free of anions, the anions apart and the film unpolarised. Then r²SCAN relaxed it for up to about eight steps at one k-point, with the channel's inner planes held, and lined up the two sides by the potentials at their atoms. The insulator's edges are medians over 6 cells of the glass alone, which PET-MAD quenched and r²SCAN relaxed. They are from PBE0 with 1/ε∞ of exact exchange, in one snapshot of PET-MAD's zero-point and 300 K vibrations. The channel's edges are HSE06's at r²SCAN's lattice, with the valence edge raised as spin–orbit coupling raises r²SCAN's. The code is our DFT code, but for the channel's lattice and spin–orbit shift and the glass's ε∞, which are VASP's.", "check_against_measurements": {"summary": "This method failed its check, against internal photoemission from one group on 12 channels and photoemission from seven groups on silicon. Between channels, a change in the insulator's conduction edge over the channel's valence edge was 0.68 eV off (root mean square), where 0.5 was allowed and predicting no change gives 0.70. A change of insulator was 0.69 eV off for electrons, against 0.64, and 0.87 for holes, against 0.92. Without silica, both were about twice as far off as predicting no change. Against internal photoemission, the conduction edges of insulators other than silica lay 0.5 eV too low on silicon, on average, and 0.5 eV too high on germanium. Barriers for holes were 0.7 eV too high on average, and Al₂O₃'s and HfO₂'s on silicon 0.9 to 2.3 eV too high. Nine of the alloy channels weren't compared, SiGe among them. The channel's gap, which the barrier for electrons subtracts, is unchecked, as are the density, the permittivity and the bonds.", "properties": {}}, "caveats": ["The potential feels no long-range field, and it sets where the ions near the interface end up, and so the interface's dipole. Melting eight pairs again in r²SCAN moved their mean barriers by up to 0.7 eV, and the standard errors leave that out.", "A stack has a gap if r²SCAN gives it over 0.3 eV at its one k-point. The others are averaged in, and the mean is unsound if they are the majority.", "By our own rule, a cell is partly crystallised if its cations' strongest Bragg peak is over half a perfect crystal's. Glassy ones have 0.15 to 0.4 of it, and some lie between.", "The hybrid's gaps of these glasses can miss those of real films by about 2 eV either way. Silica's is 9.9 eV against a measured 8.9 (Afanas'ev and Stesmans, 2000)."], "why_null": "On silicon, melts by this potential put the conduction edges of Al₂O₃, AlN and ZrO₂ 0.9 to 1.7 eV below those from internal photoemission, so such melts' barriers are left null where the cations are mostly Al or mostly Zr.", "against_photoemission": "This very pair wasn't compared. In the check's ZrO₂ on Si, the insulator's conduction edge over the channel's valence edge is 0.57 eV below the median of 3 series of measurements (whose values span 1.0 eV), and the barrier for holes is 0.30 eV above the median of 3 series of measurements (whose values span 0.6 eV). This design may miss by another amount.", "this_stack": {"electron_barrier_ev": null, "hole_barrier_ev": null, "r2scan_gap_at_one_k_point_ev": 0.786}, "mean_of_all_stacks": {"electron_barrier_ev": null, "hole_barrier_ev": null, "percent_with_a_gap": 100.0}, "partly_crystallised": false, "strongest_bragg_peak_of_the_cations": 0.279, "mean_atom_of_the_channel_faces": {"bonds_to_insulator_anions": 2.0, "bonds_to_insulator_cations": 0.0, "bonds_along_the_face": 0.0, "share_with_under_four_bonds": 0.0}, "largest_force_left_ev_angstrom": 0.308, "quench_ps": 13.8, "structure_from_learned_potential": {"lattice_angstrom": [[10.88, 0.0, 0.0], [0.0, 10.88, 0.0], [0.0, 0.0, 29.449]], "sites_fractional": [["Si", 0.9769, 0.9697, 0.4602], ["Si", 0.2705, 0.2706, 0.4596], ["Si", 0.9964, 0.5194, 0.4628], ["Si", 0.2137, 0.7198, 0.4728], ["Si", 0.5252, 0.0331, 0.4663], ["Si", 0.7462, 0.2283, 0.467], ["Si", 0.4913, 0.4697, 0.4641], ["Si", 0.7672, 0.7643, 0.4574], ["Si", 0.1155, 0.3746, 0.4187], ["Si", 0.3793, 0.1256, 0.4162], ["Si", 0.1286, 0.8668, 0.4184], ["Si", 0.3754, 0.6258, 0.4248], ["Si", 0.6355, 0.3695, 0.4178], ["Si", 0.8767, 0.1212, 0.4168], ["Si", 0.6184, 0.8793, 0.4188], ["Si", 0.8735, 0.6265, 0.4111], ["Si", 0.9991, 0.2485, 0.3705], ["Si", 0.2513, 0.9976, 0.3717], ["Si", 0.0038, 0.7513, 0.3683], ["Si", 0.2487, 0.5024, 0.3732], ["Si", 0.5037, 0.251, 0.3698], ["Si", 0.7477, 0.9986, 0.3704], ["Si", 0.4948, 0.7495, 0.3733], ["Si", 0.7485, 0.4973, 0.369], ["Si", 0.125, 0.125, 0.3233], ["Si", 0.375, 0.375, 0.3233], ["Si", 0.125, 0.625, 0.3233], ["Si", 0.375, 0.875, 0.3233], ["Si", 0.625, 0.125, 0.3233], ["Si", 0.875, 0.375, 0.3233], ["Si", 0.625, 0.625, 0.3233], ["Si", 0.875, 0.875, 0.3233], ["Si", 0.0, 0.0, 0.2771], ["Si", 0.25, 0.25, 0.2771], ["Si", 0.0, 0.5, 0.2771], ["Si", 0.25, 0.75, 0.2771], ["Si", 0.5, 0.0, 0.2771], ["Si", 0.75, 0.25, 0.2771], ["Si", 0.5, 0.5, 0.2771], ["Si", 0.75, 0.75, 0.2771], ["Si", 0.125, 0.375, 0.2309], ["Si", 0.375, 0.125, 0.2309], ["Si", 0.125, 0.875, 0.2309], ["Si", 0.375, 0.625, 0.2309], ["Si", 0.625, 0.375, 0.2309], ["Si", 0.875, 0.125, 0.2309], ["Si", 0.625, 0.875, 0.2309], ["Si", 0.875, 0.625, 0.2309], ["Si", 0.0, 0.25, 0.1847], ["Si", 0.25, 0.0, 0.1847], ["Si", 0.0, 0.75, 0.1847], ["Si", 0.25, 0.5, 0.1847], ["Si", 0.5, 0.25, 0.1847], ["Si", 0.75, 0.0, 0.1847], ["Si", 0.5, 0.75, 0.1847], ["Si", 0.75, 0.5, 0.1847], ["Si", 0.125, 0.125, 0.1385], ["Si", 0.375, 0.375, 0.1385], ["Si", 0.125, 0.625, 0.1385], ["Si", 0.375, 0.875, 0.1385], ["Si", 0.625, 0.125, 0.1385], ["Si", 0.875, 0.375, 0.1385], ["Si", 0.625, 0.625, 0.1385], ["Si", 0.875, 0.875, 0.1385], ["Si", 0.0005, 0.9996, 0.0911], ["Si", 0.2535, 0.245, 0.0901], ["Si", 0.9988, 0.5007, 0.0935], ["Si", 0.2492, 0.7501, 0.0927], ["Si", 0.4966, 0.0045, 0.0909], ["Si", 0.7482, 0.2507, 0.0904], ["Si", 0.5049, 0.4964, 0.0904], ["Si", 0.7494, 0.7501, 0.0901], ["Si", 0.121, 0.3718, 0.0487], ["Si", 0.3736, 0.1218, 0.0385], ["Si", 0.1228, 0.8712, 0.0449], ["Si", 0.376, 0.6241, 0.0476], ["Si", 0.6241, 0.3715, 0.0398], ["Si", 0.877, 0.1246, 0.0448], ["Si", 0.6235, 0.8814, 0.0452], ["Si", 0.8767, 0.6206, 0.0446], ["Si", 0.9881, 0.2643, 0.9987], ["Si", 0.2611, 0.9677, 0.995], ["Si", 0.024, 0.7226, 0.9988], ["Si", 0.2301, 0.5132, 0.0053], ["Si", 0.5206, 0.2259, 0.9894], ["Si", 0.7345, 0.0215, 0.9979], ["Si", 0.4775, 0.7707, 0.0028], ["Si", 0.7822, 0.4728, 0.9967], ["O", 0.2148, 0.7562, 0.5274], ["O", 0.5985, 0.9891, 0.7653], ["O", 0.7534, 0.7777, 0.8704], ["O", 0.3675, 0.8606, 0.9802], ["O", 0.1761, 0.791, 0.6195], ["O", 0.8887, 0.5686, 0.7586], ["Zr", 0.8329, 0.6527, 0.8164], ["Zr", 0.6456, 0.6488, 0.9092], ["O", 0.9741, 0.9602, 0.616], ["O", 0.6345, 0.1321, 0.4794], ["O", 0.8175, 0.5089, 0.8551], ["O", 0.9913, 0.7636, 0.9468], ["Zr", 0.1585, 0.4247, 0.8028], ["Zr", 0.8135, 0.3167, 0.843], ["O", 0.663, 0.0206, 0.8583], ["O", 0.9177, 0.5034, 0.5103], ["O", 0.0032, 0.7331, 0.8255], ["Zr", 0.0961, 0.119, 0.895], ["O", 0.3551, 0.8202, 0.7016], ["O", 0.8536, 0.7317, 0.6753], ["O", 0.4298, 0.9704, 0.8315], ["O", 0.3008, 0.4467, 0.8587], ["O", 0.5981, 0.3044, 0.5985], ["O", 0.0862, 0.5441, 0.8903], ["O", 0.1338, 0.6214, 0.9892], ["O", 0.0995, 0.4397, 0.5662], ["O", 0.8181, 0.2705, 0.5133], ["O", 0.6702, 0.2641, 0.8751], ["O", 0.2083, 0.9893, 0.9428], ["O", 0.4923, 0.0164, 0.9209], ["Zr", 0.793, 0.9018, 0.6357], ["Zr", 0.5017, 0.9601, 0.7048], ["Zr", 0.5288, 0.3232, 0.7599], ["Zr", 0.8192, 0.3782, 0.7327], ["O", 0.1006, 0.091, 0.815], ["Zr", 0.3323, 0.1758, 0.6712], ["O", 0.3615, 0.4069, 0.567], ["O", 0.2303, 0.9967, 0.5711], ["Ti", 0.5209, 0.434, 0.5725], ["O", 0.7043, 0.3718, 0.7893], ["O", 0.3564, 0.067, 0.7348], ["Zr", 0.4078, 0.9949, 0.5787], ["O", 0.9837, 0.0284, 0.7436], ["Zr", 0.8254, 0.9745, 0.8845], ["O", 0.3916, 0.3355, 0.7079], ["O", 0.5241, 0.1279, 0.6766], ["Zr", 0.0864, 0.8948, 0.5622], ["O", 0.5019, 0.7769, 0.8733], ["Zr", 0.5203, 0.1618, 0.8791], ["O", 0.456, 0.8228, 0.5981], ["O", 0.0221, 0.93, 0.8734], ["Zr", 0.4372, 0.6931, 0.642], ["Zr", 0.7288, 0.5937, 0.6493], ["O", 0.3672, 0.1762, 0.6014], ["Zr", 0.6805, 0.184, 0.6405], ["O", 0.8858, 0.3679, 0.9823], ["Zr", 0.5979, 0.8715, 0.822], ["O", 0.549, 0.7109, 0.9607], ["O", 0.7379, 0.6933, 0.505], ["Zr", 0.5505, 0.6161, 0.7443], ["O", 0.7921, 0.9703, 0.9502], ["O", 0.2142, 0.8892, 0.7871], ["O", 0.0296, 0.9959, 0.5106], ["O", 0.114, 0.6069, 0.4757], ["Ti", 0.193, 0.4223, 0.9037], ["O", 0.9049, 0.1446, 0.8774], ["O", 0.8085, 0.508, 0.5881], ["Zr", 0.2257, 0.2793, 0.5724], ["Zr", 0.7833, 0.0397, 0.7431], ["O", 0.8388, 0.0746, 0.6729], ["Zr", 0.2603, 0.7184, 0.7549], ["O", 0.2699, 0.4418, 0.9589], ["O", 0.3781, 0.3721, 0.4697], ["O", 0.4736, 0.4826, 0.7848], ["O", 0.6691, 0.7078, 0.7873], ["O", 0.3617, 0.987, 0.6508], ["Zr", 0.0846, 0.7281, 0.8894], ["O", 0.0591, 0.2031, 0.9557], ["O", 0.6877, 0.9258, 0.6933], ["Zr", 0.0286, 0.9196, 0.7992], ["O", 0.8317, 0.9171, 0.798], ["Zr", 0.3969, 0.6235, 0.8468], ["O", 0.5559, 0.4852, 0.514], ["O", 0.845, 0.271, 0.621], ["O", 0.9773, 0.2648, 0.7096], ["O", 0.1193, 0.298, 0.8714], ["O", 0.5566, 0.5602, 0.615], ["Zr", 0.1481, 0.6094, 0.5862], ["Ti", 0.0206, 0.197, 0.7667], ["O", 0.2226, 0.2232, 0.5085], ["O", 0.8494, 0.1849, 0.7852], ["O", 0.3735, 0.5972, 0.7101], ["O", 0.1967, 0.2654, 0.7731], ["O", 0.1537, 0.0837, 0.6728], ["Zr", 0.2522, 0.4676, 0.6816], ["O", 0.455, 0.2156, 0.8096], ["Zr", 0.2992, 0.0831, 0.8], ["O", 0.3046, 0.5722, 0.6244], ["O", 0.6746, 0.0218, 0.6069], ["O", 0.991, 0.7122, 0.5644], ["O", 0.4339, 0.7327, 0.7876], ["O", 0.4775, 0.256, 0.9379], ["Zr", 0.9916, 0.1583, 0.6473], ["O", 0.2304, 0.6083, 0.808], ["O", 0.8699, 0.8676, 0.4714], ["O", 0.6387, 0.1321, 0.986], ["Zr", 0.3616, 0.9223, 0.8972], ["O", 0.9823, 0.3623, 0.7953], ["O", 0.1064, 0.7758, 0.7163], ["Zr", 0.9156, 0.3538, 0.5624], ["O", 0.2817, 0.0951, 0.8724], ["O", 0.0435, 0.2152, 0.5836], ["Ti", 0.8357, 0.6459, 0.552], ["O", 0.7414, 0.5412, 0.9508], ["O", 0.2665, 0.7453, 0.8868], ["Zr", 0.1988, 0.9018, 0.6707], ["O", 0.864, 0.4873, 0.6775], ["O", 0.536, 0.5399, 0.877], ["O", 0.1451, 0.5166, 0.7362], ["O", 0.4651, 0.9934, 0.5142], ["O", 0.0896, 0.5599, 0.6499], ["O", 0.5877, 0.7092, 0.6834], ["O", 0.2084, 0.3117, 0.6476], ["Zr", 0.9852, 0.6243, 0.7018], ["O", 0.7546, 0.7398, 0.5979], ["O", 0.6997, 0.2373, 0.7146], ["O", 0.6505, 0.4841, 0.7122]]}, "structure_after_r2scan": {"lattice_angstrom": [[10.88, 0.0, 0.0], [0.0, 10.88, 0.0], [0.0, 0.0, 29.449]], "sites_fractional": [["Si", 0.9817, 0.9718, 0.4573], ["Si", 0.269, 0.2732, 0.4588], ["Si", 0.0052, 0.5276, 0.4602], ["Si", 0.2202, 0.7274, 0.463], ["Si", 0.5209, 0.0362, 0.472], ["Si", 0.7423, 0.2302, 0.4659], ["Si", 0.4883, 0.4716, 0.4624], ["Si", 0.7727, 0.7694, 0.4559], ["Si", 0.1167, 0.3766, 0.4177], ["Si", 0.3787, 0.1245, 0.4185], ["Si", 0.1278, 0.8704, 0.4132], ["Si", 0.3787, 0.6263, 0.4213], ["Si", 0.6339, 0.371, 0.4176], ["Si", 0.8753, 0.1235, 0.4171], ["Si", 0.6162, 0.8831, 0.422], ["Si", 0.8739, 0.6285, 0.41], ["Si", 0.9987, 0.2491, 0.3703], ["Si", 0.254, 0.0012, 0.3703], ["Si", 0.0022, 0.7514, 0.3664], ["Si", 0.2498, 0.5024, 0.3718], ["Si", 0.5028, 0.2495, 0.3703], ["Si", 0.7465, 0.9988, 0.3711], ["Si", 0.4993, 0.7524, 0.3726], ["Si", 0.7483, 0.4973, 0.3686], ["Si", 0.125, 0.125, 0.3233], ["Si", 0.375, 0.375, 0.3233], ["Si", 0.125, 0.625, 0.3233], ["Si", 0.375, 0.875, 0.3233], ["Si", 0.625, 0.125, 0.3233], ["Si", 0.875, 0.375, 0.3233], ["Si", 0.625, 0.625, 0.3233], ["Si", 0.875, 0.875, 0.3233], ["Si", 0.0, 0.0, 0.2771], ["Si", 0.25, 0.25, 0.2771], ["Si", 0.0, 0.5, 0.2771], ["Si", 0.25, 0.75, 0.2771], ["Si", 0.5, 0.0, 0.2771], ["Si", 0.75, 0.25, 0.2771], ["Si", 0.5, 0.5, 0.2771], ["Si", 0.75, 0.75, 0.2771], ["Si", 0.125, 0.375, 0.2309], ["Si", 0.375, 0.125, 0.2309], ["Si", 0.125, 0.875, 0.2309], ["Si", 0.375, 0.625, 0.2309], ["Si", 0.625, 0.375, 0.2309], ["Si", 0.875, 0.125, 0.2309], ["Si", 0.625, 0.875, 0.2309], ["Si", 0.875, 0.625, 0.2309], ["Si", 0.0, 0.25, 0.1847], ["Si", 0.25, 0.0, 0.1847], ["Si", 0.0, 0.75, 0.1847], ["Si", 0.25, 0.5, 0.1847], ["Si", 0.5, 0.25, 0.1847], ["Si", 0.75, 0.0, 0.1847], ["Si", 0.5, 0.75, 0.1847], ["Si", 0.75, 0.5, 0.1847], ["Si", 0.125, 0.125, 0.1385], ["Si", 0.375, 0.375, 0.1385], ["Si", 0.125, 0.625, 0.1385], ["Si", 0.375, 0.875, 0.1385], ["Si", 0.625, 0.125, 0.1385], ["Si", 0.875, 0.375, 0.1385], ["Si", 0.625, 0.625, 0.1385], ["Si", 0.875, 0.875, 0.1385], ["Si", 0.0004, 0.9986, 0.0915], ["Si", 0.2524, 0.2458, 0.0907], ["Si", 0.9989, 0.501, 0.0929], ["Si", 0.2485, 0.7501, 0.0927], ["Si", 0.4974, 0.0035, 0.0914], ["Si", 0.7459, 0.2518, 0.0918], ["Si", 0.5033, 0.4983, 0.0909], ["Si", 0.7499, 0.75, 0.0901], ["Si", 0.1209, 0.3708, 0.0479], ["Si", 0.3724, 0.1213, 0.0401], ["Si", 0.1206, 0.869, 0.0443], ["Si", 0.3757, 0.6257, 0.0472], ["Si", 0.6236, 0.3742, 0.0413], ["Si", 0.8716, 0.123, 0.0474], ["Si", 0.6244, 0.8813, 0.0451], ["Si", 0.8751, 0.6207, 0.0435], ["Si", 0.9796, 0.2607, 0.0021], ["Si", 0.2626, 0.9671, 0.9972], ["Si", 0.0228, 0.7206, 0.9974], ["Si", 0.2298, 0.5152, 0.0057], ["Si", 0.5193, 0.2284, 0.9942], ["Si", 0.7317, 0.0248, 0.9985], ["Si", 0.4796, 0.7716, 0.0028], ["Si", 0.78, 0.4712, 0.9971], ["O", 0.2347, 0.7893, 0.5135], ["O", 0.6016, 0.9906, 0.7612], ["O", 0.7496, 0.7861, 0.8692], ["O", 0.37, 0.863, 0.9801], ["O", 0.2308, 0.7659, 0.6199], ["O", 0.8779, 0.5634, 0.7618], ["Zr", 0.8239, 0.666, 0.817], ["Zr", 0.6449, 0.6474, 0.9087], ["O", 0.0097, 0.9192, 0.6157], ["O", 0.6315, 0.1365, 0.4813], ["O", 0.7907, 0.5245, 0.8555], ["O", 0.9904, 0.7625, 0.9448], ["Zr", 0.142, 0.4708, 0.807], ["Zr", 0.8013, 0.3273, 0.8452], ["O", 0.654, 0.0303, 0.8578], ["O", 0.9261, 0.5104, 0.5082], ["O", 0.9929, 0.7522, 0.8209], ["Zr", 0.0937, 0.1215, 0.9004], ["O", 0.3845, 0.8248, 0.7064], ["O", 0.8517, 0.7502, 0.6755], ["O", 0.4232, 0.9719, 0.8303], ["O", 0.2841, 0.4659, 0.8568], ["O", 0.5945, 0.3169, 0.5958], ["O", 0.0728, 0.5545, 0.8795], ["O", 0.1292, 0.6163, 0.9862], ["O", 0.0937, 0.4444, 0.5662], ["O", 0.8142, 0.2778, 0.5119], ["O", 0.674, 0.2688, 0.8845], ["O", 0.2091, 0.9923, 0.9453], ["O", 0.4905, 0.0247, 0.9224], ["Zr", 0.8191, 0.9205, 0.6332], ["Zr", 0.5033, 0.9706, 0.6993], ["Zr", 0.4957, 0.3456, 0.7684], ["Zr", 0.7824, 0.3829, 0.7341], ["O", 0.1041, 0.1172, 0.8155], ["Zr", 0.3149, 0.1817, 0.674], ["O", 0.3529, 0.4193, 0.5643], ["O", 0.2361, 0.9819, 0.5814], ["Ti", 0.5125, 0.4478, 0.5711], ["O", 0.6745, 0.3638, 0.7946], ["O", 0.3796, 0.1005, 0.7373], ["Zr", 0.417, 0.0129, 0.5894], ["O", 0.9776, 0.0623, 0.7478], ["Zr", 0.8168, 0.9871, 0.8838], ["O", 0.3779, 0.3433, 0.7095], ["O", 0.516, 0.1169, 0.6547], ["Zr", 0.1112, 0.8867, 0.5505], ["O", 0.4998, 0.7864, 0.8736], ["Zr", 0.5183, 0.1775, 0.8857], ["O", 0.4843, 0.8579, 0.6188], ["O", 0.0196, 0.9396, 0.8733], ["Zr", 0.4185, 0.702, 0.6462], ["Zr", 0.7236, 0.6252, 0.64], ["O", 0.3416, 0.1886, 0.6042], ["Zr", 0.6869, 0.1925, 0.6341], ["O", 0.8831, 0.3657, 0.9822], ["Zr", 0.592, 0.8829, 0.8201], ["O", 0.5521, 0.7143, 0.9603], ["O", 0.7456, 0.6956, 0.5036], ["Zr", 0.5372, 0.6299, 0.7452], ["O", 0.7887, 0.9774, 0.9498], ["O", 0.2061, 0.9131, 0.7832], ["O", 0.0428, 0.0024, 0.5069], ["O", 0.1204, 0.6175, 0.4737], ["Ti", 0.1859, 0.4429, 0.9058], ["O", 0.9029, 0.1514, 0.8762], ["O", 0.8106, 0.5243, 0.5839], ["Zr", 0.2167, 0.2908, 0.5701], ["Zr", 0.7836, 0.0595, 0.7393], ["O", 0.8734, 0.0846, 0.6692], ["Zr", 0.2549, 0.7461, 0.7524], ["O", 0.2753, 0.4521, 0.958], ["O", 0.3765, 0.3736, 0.4703], ["O", 0.4427, 0.5045, 0.7899], ["O", 0.6667, 0.7196, 0.785], ["O", 0.3323, 0.9965, 0.6585], ["Zr", 0.0782, 0.7418, 0.8859], ["O", 0.0421, 0.1806, 0.9616], ["O", 0.6958, 0.9529, 0.6864], ["Zr", 0.021, 0.9465, 0.8], ["O", 0.8285, 0.9433, 0.799], ["Zr", 0.3901, 0.6402, 0.8475], ["O", 0.5509, 0.4926, 0.5127], ["O", 0.8438, 0.3, 0.6224], ["O", 0.9667, 0.3093, 0.7159], ["O", 0.1269, 0.3011, 0.888], ["O", 0.5465, 0.584, 0.6096], ["Zr", 0.1479, 0.6006, 0.5962], ["Ti", 0.0192, 0.2322, 0.7736], ["O", 0.2178, 0.2275, 0.508], ["O", 0.8387, 0.2188, 0.7834], ["O", 0.3619, 0.6078, 0.7121], ["O", 0.1812, 0.3131, 0.7722], ["O", 0.1366, 0.0977, 0.6762], ["Zr", 0.2403, 0.4683, 0.6909], ["O", 0.4395, 0.2289, 0.8201], ["Zr", 0.3023, 0.0889, 0.8026], ["O", 0.3024, 0.5483, 0.6328], ["O", 0.7203, 0.0424, 0.5981], ["O", 0.0172, 0.7108, 0.5614], ["O", 0.4323, 0.7459, 0.7892], ["O", 0.4713, 0.2648, 0.9434], ["Zr", 0.0007, 0.2178, 0.6542], ["O", 0.2217, 0.649, 0.8093], ["O", 0.8799, 0.8668, 0.4724], ["O", 0.6366, 0.1356, 0.9861], ["Zr", 0.3611, 0.9268, 0.8998], ["O", 0.9825, 0.3721, 0.8128], ["O", 0.1036, 0.7908, 0.7087], ["Zr", 0.911, 0.362, 0.5599], ["O", 0.2746, 0.0891, 0.874], ["O", 0.0377, 0.2259, 0.5851], ["Ti", 0.8543, 0.654, 0.5472], ["O", 0.7365, 0.5369, 0.9506], ["O", 0.2598, 0.7539, 0.8895], ["Zr", 0.1615, 0.9148, 0.657], ["O", 0.823, 0.5108, 0.6802], ["O", 0.5238, 0.5476, 0.8782], ["O", 0.131, 0.5512, 0.7403], ["O", 0.466, 0.0078, 0.5228], ["O", 0.0692, 0.5573, 0.654], ["O", 0.5894, 0.6979, 0.6836], ["O", 0.1822, 0.319, 0.6536], ["Zr", 0.9656, 0.6301, 0.7047], ["O", 0.7778, 0.7582, 0.5937], ["O", 0.7035, 0.2261, 0.708], ["O", 0.6082, 0.4651, 0.7246]]}, "definitions": "The barrier for holes is the channel's valence edge less the insulator's, and that for electrons is the insulator's conduction edge less the channel's. By our own rule, the glass's valence edge passes over one filled level for every 20 anions, which in oxides usually puts it 0.2 to 0.7 eV under the highest, and with nitrogen can put it further. Its conduction edge passes over up to as many empty levels that are spread over fewer than ten atoms.", "run_times": ["r²SCAN and HSE06 on the channel's crystal in our DFT code (8 atoms): 26 s on 16 vCPUs (Intel Xeon).", "melt, quench and vibrations of the glass with PET-MAD, 6 runs (99 atoms): 1,673 to 2,534 s each on 4 vCPUs (AMD EPYC, Intel Xeon).", "r²SCAN relaxation of the glass in our DFT code, 6 runs (99 atoms): 88 to 442 s each on 16 vCPUs (AMD EPYC, Intel Xeon).", "levels of the glass in our DFT code, once with HSE06 and twice with dielectric-dependent PBE0, 6 runs (99 atoms): 208 to 513 s each on 16 vCPUs (AMD EPYC, Intel Xeon).", "melt and quench of the insulator on the channel with PET-MAD, 10 runs (215 atoms): 408 to 1,411 s each on 16 vCPUs (AMD EPYC, Intel Xeon).", "r²SCAN relaxation of the stack in our DFT code, 10 runs (215 atoms): 114 to 451 s each on 16 vCPUs (AMD EPYC, Intel Xeon)."]}